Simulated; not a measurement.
{"formula": "Zn2Te3O8", "space_group": "C2/c", "property": "point defect", "of": {"defect": "N on O's site", "site": ["O", "8f", 0.2355, 0.5179, 0.4624]}, "method": {"name": "HSE06 supercell at one k-point, with the atoms held where r²SCAN left them after a search in PBEsol, and corrected for its size", "program": "VASP 6.6.1, with our DFT code for the band gap and the permittivities, and pydefect 0.10.1 for the correction", "known_error": "Only two deep acceptors' levels were checked, which were 0.06 and 0.13 eV deeper than measured."}, "notes": ["Only the nearest neighbours are listed, so longer bonds may be left out.", "The remaining notes are on the crystal's structure and ground state.", "The gap in r²SCAN is typically 20 to 30% too narrow, by our tests."], "caution": "Some of these results are doubtful; see the notes after them.", "structure": {"cell": {"a": 12.696, "b": 5.192, "c": 11.833, "beta": 99.71}, "sites": [["Zn", "8f", 0.2275, 0.2197, 0.3427], ["Te", "4e", 0, 0.8664, 0.25], ["Te", "8f", 0.1368, 0.2035, 0.0534], ["O", "8f", 0.0815, 0.0908, 0.3545], ["O", "8f", 0.1133, 0.1037, 0.6411], ["O", "8f", 0.1971, 0.388, 0.1863], ["O", "8f", 0.2355, 0.5179, 0.4624]], "relaxed_in": "r²SCAN", "starting_structure": "a measured one from the Crystallography Open Database"}, "values": {"host_band_gap_eV": 4.75, "stable_charges": null, "transition_levels": [{"charges": "+3/+2", "above_valence_band_eV": 0.8, "below_conduction_band_eV": 3.95}, {"charges": "+2/-1", "above_valence_band_eV": null, "below_conduction_band_eV": null}]}, "ground_state": {"method": "r²SCAN", "program": "our DFT code", "energy_above_hull_meV_per_atom": 0, "magnetic_order": "none"}, "notes_on_the_results": {"notes": ["Charges from +3 to −1 were calculated, in a supercell of 78 atoms whose images lie 10.0 Å apart. There, at one mean-value k-point, away from Γ, VASP relaxed 18 defect structures with PBEsol, and then, with r²SCAN, the best at each charge that the defect held. A relaxation stops, often at its first step in the second functional, once it is predicted to gain under 4 meV more in the first or 8 meV in the second, and that gain is counted. One that runs out of steps may have up to 50 meV left. The size correction (after Kumagai and Oba) uses a static permittivity of 10 to 29 by axis. Of three sites it is on the one that is lowest at a charge of −1, by 0.41 and 0.46 eV in PBEsol. Its other charges were started only there, and on another site its levels may differ. Of the four sites that O has, only three were calculated.", "VASP then ran HSE06 on five of the defect's structures and on the perfect cell, with the atoms held. Those are the states that were stable in r²SCAN or might become so, and the hybrid hasn't tested any other charge. The valence-band top is the perfect cell's highest level, moved by r²SCAN's step from its k-point to the true top, and the gap of 4.8 eV is HSE06's by our DFT code. These values leave out spin–orbit coupling, which narrows the ground state's gap by 0.03 eV.", "The study in r²SCAN has these doubts. The closed shell at a charge of +1 came out unstable beside a stable open one, from whose structure it wasn't started. So a lower form or spin of it may have been missed, and its energy and levels aren't settled. The hybrid ran only on its structures, so a level beside a charge of +1 isn't settled here either.", "As the Fermi level rises through the gap, the defect's charge seems to go from +3 to +2, then −1. (+3/+2) lies 0.80 eV above the valence-band top and 3.95 eV below the conduction-band bottom. (+2/−1) isn't settled, and came out 1.40 eV above the valence-band top and 3.35 eV below the conduction-band bottom. It takes more than one electron at once (negative U), and there the charge +1 lies 0.41 eV higher and 0 lies 0.14 eV higher.", "Counting from the valence-band top, the study from r²SCAN's energies, in the same gap, has (+3/+2) at 0.82 eV; (+2/0) at 1.26 eV; (0/−1) at 1.32 eV. Not all of that study's levels are settled.", "At a charge of −1, it has 2 Te at 1.96 to 2.11 Å and 2 Zn at 2.03 to 2.30 Å, where O had 2 Te at 1.92 to 2.30 Å and 1 Zn at 2.09 Å. At a charge of +2, with one unpaired electron and 88% of the atoms' spin on one N and one O, it has 1 O at 1.28 Å, 1 Zn at 2.01 Å and 1 Te at 2.10 Å, where O had 2 Te at 1.92 to 2.30 Å and 1 Zn at 2.09 Å (of which 1 Te is now 3.93 Å away), and lies 1.6 Å off the site, and one O atom has moved 1.0 Å off its site. At a charge of +3, it has 1 O at 1.19 Å and 1 Zn at 2.18 Å, where O had 2 Te at 1.92 to 2.30 Å and 1 Zn at 2.09 Å (of which 2 Te are now 2.24 to 3.95 Å away), and lies 1.6 Å off the site, and one O atom has moved 1.0 Å off its site.", "At a charge of +3, HSE06 leaves a force of 0.7 eV/Å, net of any in the perfect cell, on an atom, so that state might gain up to some tenths of an eV by relaxing.", "HSE06 often makes so wide a gap too narrow, by a few tenths of an eV or, in the widest, by over 2 eV, so levels may lie further from one edge or both than is given, and one just inside the true gap may be missed."]}, "run_times": {"this_property": ["Our DFT code, r²SCAN single point (26 atoms, 24 k-points): 10 s on 4 vCPUs (AMD EPYC 9R45).", "Our DFT code, HSE06 single point with band energies (26 atoms, 16 k-points, bands at 4 k-points): 2.2 min on 16 vCPUs (AMD EPYC).", "Our DFT code, r²SCAN single point with band energies (26 atoms, 60 k-points, bands at 4 k-points): 21 s on 4 vCPUs (Intel Xeon 6975P-C).", "Our DFT code, r²SCAN DFPT Γ-point phonons, permittivity and Born charges with their ground state (26 atoms, 24 k-points, further k-points of its own for the field's response): 78 s on 16 vCPUs (Intel Xeon).", "pydefect, finite-size charge corrections, 23 runs: 2 to 4 s each on 4 vCPUs (AMD EPYC), summing to 61 s.", "Its runs, timed or not, include those on the perfect crystal, and the semilocal search for the defect's structures."]}}